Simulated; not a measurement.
{"material": "amorphous SiO₂/largely crystalline HfO₂ with an oxide layer of 50% C and 50% Sr", "family": "dipole layers between amorphous silica and largely crystalline hafnia", "design": {"dopant": "C", "codopant": "Sr", "share": 50}, "added_cations_1e14_per_cm2": {"C": 3.63, "Sr": 3.63}, "method": "Learned potentials made this structure. NEP89 quenched the two films, and PET-MAD relaxed them, and then, with every mass set to 25 u, melted the middle of the stack at 5000 K, held it at 3200 K for 4.5 ps, cooled it to 1400 K in 9 ps and then to 100 K, and relaxed it. r²SCAN at 500 eV (PAW, Γ point, dipole correction) then relaxed it for up to 12 steps, towards 0.12 eV/Å. Atoms tagged 0 stayed where the potentials put them, and those tagged 2 moved as one body. The undoped stacks' and crystalline oxides' values were calculated beforehand in the DFT code, with the same PAW files. A threshold shift is the vacuum step of a blank, which is the same stack with a layer of HfO₂, less this stack's. In trials with C alone, no chain of bonds joined the silica to the hafnia in 12 of 16 cells. The shift of such a cell is that of two separate faces with the oxide between them, and not of a bonded gate stack. About half of the carbon was free CO₂.", "check_against_measurements": "This method missed its check: for six elements, differences between mean shifts were 0.32 V off, where 0.25 was allowed and predicting no change gives 0.44. That supports a large change's direction, and not its size. The other quantities are unchecked. No measured shift was compared for C. Measured with Sr alone, in other stacks: the most negative of five caps of unknown dose (Kirsch et al., Applied Physics Letters, 2008), whose shifts were 0.25 to 0.6 V in size (Sivasubramani et al., VLSI Symposium 2007).", "limits": "There is no silicon channel, gate metal or fixed charge, and the layer was put at the interface by hand. The potentials have no explicit long-range electrostatics. PET-MAD's energies favour large dipoles more than r²SCAN's do, so it probably exaggerates differences between layers. The slab's free faces can set its gap. The melt's height is fixed by an assumed volume for each oxide, which the added thickness mostly repeats.", "note": "This is one small glass. Its step scatters from glass to glass by 0.6 to 1.2 V, depending on the layer, so only the mean of many is a prediction. A state's shares are as the DFT code divides it among the atoms, and another division would give other shares.", "zero_of_the_shifts": "The blank only adds HfO₂ to HfO₂, which should shift nothing, yet its vacuum step lies 0.26 ± 0.05 V from that of the stack with no layer, for an unknown cause. So the zero of these shifts is unsure by about that much, and those from the blank were mostly more negative than the measured ones.", "threshold_shift_of_all_cells_V": {"mean": -0.908, "standard_error": 0.102, "cells": 125, "mean_from_the_stack_with_no_layer": -0.639}, "r2SCAN": {"vacuum_step_hafnia_less_silica_eV": -2.697, "slab_gap_eV": 3.173, "highest_filled_state_shares": {"Si": 0.04, "O": 0.94, "Hf": 0.0, "Sr": 0.01, "C": 0.0}, "lowest_empty_state_shares": {"Si": 0.0, "O": 0.4, "Hf": 0.6, "Sr": 0.0, "C": 0.0}, "threshold_shift_V": 0.78, "largest_force_left_eV_per_angstrom": 0.491, "dopants": {"C": {"effective_coordination_number": 2.47, "oxygen_bond_angstrom": 1.221, "share_of_its_oxygens_on_Si": 0.0, "share_of_its_oxygens_on_Hf": 0.4}, "Sr": {"effective_coordination_number": 4.95, "oxygen_bond_angstrom": 2.495, "share_of_its_oxygens_on_Si": 0.56, "share_of_its_oxygens_on_Hf": 0.19}}, "Si_O_Si_bridges": 44, "oxygens_on_one_Si": 8, "O_O_bonds": 0}, "structure_from_the_learned_potentials": {"cell_angstrom": [10.5, 10.5, 29.0], "elements": "Si Si O O Si O Si O O O O O Si O O O Si O O O O Si O O Si O O O O O Si O O O O O O Si O O Si O O O Si O O O O O O Si O Si O O O Si O Si Si O Si Si Si Si Si O Si O Si O O O O Hf O Hf O O Hf O O Hf Hf Hf O Hf Hf O Hf O O O O O O O O Hf Hf O O O Hf Hf O Hf O O O O O Hf O O Hf Hf O O O Hf O O O O O Hf O O O Hf Hf O O O O Hf Hf Hf O O O O Sr O Sr O C O O O Sr C O O C Sr O O O C O O", "tags": "11101100101010010100111100111001100011101110011100100000011110100000011022212222111112112111122221212221221222112112221111211121112221221121212111111111111111111111", "positions_angstrom": [[8.226, 8.602, 13.236], [0.064, 4.938, 11.032], [9.303, 7.79, 9.791], [8.092, 8.083, 7.473], [0.169, 2.82, 8.833], [6.644, 0.065, 16.453], [3.524, 4.917, 7.498], [3.116, 3.634, 6.554], [2.715, 0.268, 10.226], [4.098, 6.416, 5.007], [4.966, 3.183, 11.084], [0.769, 2.7, 5.577], [9.672, 8.557, 11.207], [2.774, 8.664, 5.977], [2.64, 6.227, 7.14], [7.618, 1.043, 9.259], [5.498, 5.743, 5.639], [0.445, 4.195, 9.607], [1.29, 6.825, 5.051], [4.812, 10.078, 5.571], [2.907, 8.135, 10.885], [4.66, 4.634, 10.405], [1.016, 3.375, 16.622], [5.199, 1.488, 13.137], [6.309, 0.128, 5.765], [5.06, 5.32, 7.145], [0.979, 6.307, 10.76], [3.74, 5.686, 11.3], [3.71, 4.527, 9.072], [6.863, 2.955, 7.208], [2.055, 2.389, 6.534], [4.946, 1.811, 8.66], [5.153, 0.462, 10.672], [10.346, 6.828, 7.392], [1.585, 2.335, 8.092], [8.13, 5.674, 8.486], [0.582, 9.345, 11.07], [8.263, 2.037, 10.323], [8.919, 5.279, 10.973], [6.619, 6.899, 5.583], [2.191, 9.615, 11.266], [9.879, 1.945, 10.02], [8.471, 9.196, 14.79], [3.594, 10.123, 8.006], [2.75, 7.057, 5.746], [6.141, 5.387, 10.278], [9.653, 7.755, 12.74], [7.34, 1.88, 11.653], [6.418, 1.572, 5.006], [9.166, 7.465, 5.151], [8.479, 9.537, 11.837], [3.431, 10.082, 6.399], [10.021, 4.987, 5.64], [7.791, 7.989, 5.865], [2.642, 0.963, 6.036], [6.151, 4.342, 5.032], [6.517, 0.387, 7.35], [2.382, 6.656, 11.459], [6.87, 7.832, 13.19], [4.107, 0.533, 9.346], [5.655, 1.742, 11.653], [9.66, 3.036, 7.561], [7.702, 5.007, 9.91], [9.029, 7.041, 8.312], [10.364, 6.546, 5.781], [6.956, 3.012, 5.575], [6.589, 1.735, 8.235], [8.534, 3.008, 5.178], [9.867, 3.431, 5.986], [2.562, 9.872, 12.814], [8.056, 9.678, 16.361], [7.341, 9.453, 5.312], [6.059, 7.381, 23.988], [8.451, 9.13, 21.981], [3.251, 0.38, 23.936], [5.64, 3.922, 18.73], [5.73, 2.13, 22.177], [9.868, 0.377, 22.466], [6.058, 0.381, 23.989], [3.202, 9.131, 21.979], [0.435, 7.141, 18.357], [9.53, 5.582, 18.272], [4.47, 5.683, 18.354], [3.118, 1.912, 19.826], [0.148, 3.865, 18.501], [7.202, 9.13, 23.566], [2.17, 7.648, 19.355], [8.19, 2.13, 19.85], [4.617, 7.38, 22.462], [7.212, 0.176, 19.594], [3.433, 9.145, 19.84], [4.344, 2.085, 18.235], [6.836, 2.34, 18.295], [5.73, 5.63, 22.176], [3.201, 2.131, 21.979], [0.809, 0.377, 23.992], [3.201, 5.634, 21.979], [2.42, 2.452, 15.198], [8.499, 3.881, 23.94], [8.215, 5.65, 19.851], [1.954, 5.627, 23.567], [6.058, 3.881, 23.99], [0.479, 9.129, 22.179], [7.147, 7.475, 19.841], [7.204, 5.63, 23.567], [1.954, 2.128, 23.566], [9.623, 7.242, 20.343], [7.203, 2.129, 23.567], [0.809, 3.878, 23.994], [3.249, 3.88, 23.935], [7.326, 5.356, 15.057], [4.481, 7.384, 20.37], [8.451, 2.131, 21.982], [5.931, 7.301, 18.146], [10.259, 9.051, 18.739], [3.251, 7.381, 23.938], [9.866, 7.378, 22.467], [4.618, 3.881, 22.462], [4.476, 0.418, 20.353], [9.546, 3.883, 20.302], [9.594, 4.929, 15.196], [3.189, 5.846, 19.841], [0.479, 5.628, 22.18], [9.346, 10.486, 16.886], [2.117, 0.072, 19.255], [6.912, 5.466, 18.205], [0.478, 2.128, 22.182], [5.814, 0.547, 18.21], [4.121, 3.86, 20.232], [1.528, 5.274, 18.922], [0.81, 7.378, 23.991], [1.955, 9.127, 23.566], [9.866, 3.878, 22.467], [4.849, 9.162, 18.373], [8.5, 7.38, 23.941], [8.5, 0.379, 23.939], [3.693, 8.524, 15.133], [8.518, 9.018, 19.789], [4.618, 0.382, 22.464], [0.191, 0.532, 18.381], [5.729, 9.131, 22.176], [9.627, 0.48, 20.278], [8.451, 5.632, 21.982], [6.961, 3.919, 20.242], [4.664, 7.878, 12.808], [1.328, 2.456, 19.298], [1.076, 8.409, 14.45], [5.247, 7.368, 16.238], [1.633, 2.315, 16.183], [1.441, 1.162, 16.716], [9.453, 2.208, 18.292], [3.34, 6.377, 15.646], [3.836, 0.504, 14.595], [4.051, 7.393, 15.694], [2.257, 6.798, 13.051], [7.689, 8.501, 17.53], [5.036, 3.838, 14.871], [1.655, 4.811, 14.389], [4.583, 4.401, 13.968], [0.703, 7.326, 16.52], [0.515, 4.274, 12.381], [8.455, 5.145, 15.122], [7.695, 3.425, 9.678], [5.458, 3.286, 15.801]]}, "structure_after_r2SCAN": {"cell_angstrom": [10.5, 10.5, 29.0], "elements": "Si Si O O Si O Si O O O O O Si O O O Si O O O O Si O O Si O O O O O Si O O O O O O Si O O Si O O O Si O O O O O O Si O Si O O O Si O Si Si O Si Si Si Si Si O Si O Si O O O O Hf O Hf O O Hf O O Hf Hf Hf O Hf Hf O Hf O O O O O O O O Hf Hf O O O Hf Hf O Hf O O O O O Hf O O Hf Hf O O O Hf O O O O O Hf O O O Hf Hf O O O O Hf Hf Hf O O O O Sr O Sr O C O O O Sr C O O C Sr O O O C O O", "tags": "11101100101010010100111100111001100011101110011100100000011110100000011022212222111112112111122221212221221222112112221111211121112221221121212111111111111111111111", "positions_angstrom": [[8.302, 8.447, 12.942], [0.169, 5.037, 10.942], [9.372, 7.831, 9.69], [8.092, 8.083, 7.473], [0.183, 2.836, 8.818], [7.024, -0.023, 15.975], [3.524, 4.917, 7.498], [3.116, 3.634, 6.554], [2.703, 0.46, 10.148], [4.098, 6.416, 5.007], [4.985, 3.185, 11.05], [0.769, 2.7, 5.577], [9.758, 8.612, 11.034], [2.774, 8.664, 5.977], [2.64, 6.227, 7.14], [7.644, 1.067, 9.242], [5.498, 5.743, 5.639], [0.467, 4.232, 9.541], [1.29, 6.825, 5.051], [4.812, 10.078, 5.571], [2.92, 8.296, 10.626], [4.695, 4.662, 10.383], [1.202, 3.285, 16.0], [5.286, 1.386, 13.067], [6.309, 0.128, 5.765], [5.06, 5.32, 7.145], [1.071, 6.394, 10.579], [3.8, 5.812, 11.205], [3.729, 4.518, 9.067], [6.863, 2.955, 7.208], [2.055, 2.389, 6.534], [4.953, 1.849, 8.645], [5.169, 0.421, 10.613], [10.346, 6.828, 7.392], [1.585, 2.335, 8.092], [8.13, 5.674, 8.486], [0.608, 9.485, 10.961], [8.302, 2.055, 10.303], [9.006, 5.328, 10.935], [6.619, 6.899, 5.583], [2.215, 9.748, 11.121], [9.916, 1.961, 10.023], [8.72, 8.975, 14.451], [3.594, 10.123, 8.006], [2.75, 7.057, 5.746], [6.187, 5.39, 10.286], [9.746, 7.688, 12.448], [7.368, 1.875, 11.621], [6.418, 1.572, 5.006], [9.166, 7.465, 5.151], [8.525, 9.521, 11.667], [3.431, 10.082, 6.399], [10.021, 4.987, 5.64], [7.791, 7.989, 5.865], [2.642, 0.963, 6.036], [6.151, 4.342, 5.032], [6.517, 0.387, 7.35], [2.456, 6.814, 11.282], [6.952, 7.692, 12.893], [4.11, 0.582, 9.289], [5.688, 1.741, 11.596], [9.66, 3.036, 7.561], [7.752, 5.026, 9.924], [9.029, 7.041, 8.312], [10.364, 6.546, 5.781], [6.956, 3.012, 5.575], [6.589, 1.735, 8.235], [8.534, 3.008, 5.178], [9.867, 3.431, 5.986], [2.618, 9.97, 12.66], [8.399, 9.592, 15.936], [7.341, 9.453, 5.312], [6.515, 7.231, 23.351], [8.908, 8.98, 21.344], [3.708, 0.23, 23.299], [6.075, 3.814, 18.045], [6.186, 1.981, 21.54], [10.325, 0.227, 21.829], [6.515, 0.232, 23.351], [3.658, 8.982, 21.342], [0.871, 6.987, 17.756], [9.942, 5.465, 17.661], [4.85, 5.559, 17.736], [3.535, 1.786, 19.174], [0.52, 3.737, 17.895], [7.659, 8.98, 22.929], [2.577, 7.473, 18.804], [8.588, 1.987, 19.246], [5.073, 7.231, 21.824], [7.635, 0.065, 19.093], [3.8, 9.007, 19.218], [4.706, 1.868, 17.566], [7.207, 2.174, 17.735], [6.186, 5.48, 21.539], [3.657, 1.982, 21.342], [1.266, 0.228, 23.355], [3.657, 5.484, 21.342], [2.834, 2.602, 14.7], [8.956, 3.732, 23.303], [8.641, 5.516, 19.243], [2.411, 5.478, 22.929], [6.515, 3.732, 23.353], [0.936, 8.98, 21.541], [7.604, 7.318, 19.336], [7.66, 5.48, 22.93], [2.411, 1.979, 22.929], [10.092, 7.115, 19.716], [7.66, 1.98, 22.93], [1.265, 3.729, 23.357], [3.706, 3.731, 23.298], [7.696, 5.039, 13.911], [4.945, 7.24, 19.7], [8.907, 1.982, 21.345], [6.26, 7.176, 17.74], [10.743, 8.916, 18.089], [3.707, 7.231, 23.3], [10.323, 7.228, 21.83], [5.074, 3.732, 21.825], [4.889, 0.279, 19.723], [9.988, 3.752, 19.701], [9.868, 4.918, 14.7], [3.595, 5.68, 19.22], [0.935, 5.479, 21.543], [9.768, 10.377, 16.286], [2.558, -0.058, 18.565], [7.316, 5.376, 17.643], [0.935, 1.979, 21.544], [6.194, 0.394, 17.726], [4.565, 3.699, 19.574], [1.952, 5.108, 18.294], [1.267, 7.229, 23.354], [2.412, 8.978, 22.928], [10.323, 3.728, 21.83], [5.186, 9.039, 17.768], [8.956, 7.231, 23.304], [8.957, 0.229, 23.302], [4.41, 8.496, 14.697], [8.972, 8.885, 19.14], [5.075, 0.232, 21.826], [0.624, 0.43, 17.75], [6.186, 8.982, 21.539], [10.085, 0.324, 19.641], [8.907, 5.483, 21.344], [7.401, 3.786, 19.6], [4.868, 8.325, 12.245], [1.741, 2.301, 18.624], [0.975, 8.642, 14.085], [5.95, 7.303, 15.786], [1.95, 2.322, 15.55], [1.779, 1.107, 15.996], [9.834, 2.076, 17.698], [4.103, 6.305, 15.051], [3.994, 0.412, 14.563], [4.774, 7.346, 15.169], [2.31, 7.099, 12.84], [8.118, 8.503, 17.193], [5.401, 4.002, 14.644], [2.012, 5.104, 14.158], [4.984, 4.277, 13.611], [1.236, 7.098, 15.918], [0.694, 4.411, 12.278], [8.784, 4.976, 14.29], [7.748, 3.448, 9.693], [5.828, 3.674, 15.688]]}, "run_times": ["melt and quench of 2 cells with the learned potential PET-MAD, 64 runs (164 atoms): 3,120 to 6,365 s each on 4 vCPUs (AMD EPYC, Intel Xeon).", "r²SCAN relaxation, 126 runs (164 atoms): 110 to 1,113 s each on 16 vCPUs (AMD EPYC, Intel Xeon).", "HSE06 single point, 4 runs (164 atoms): 417 to 576 s each on 16 vCPUs (AMD EPYC)."]}